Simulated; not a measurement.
{"formula": "Cu2Al2Te3Se", "space_group": "C2", "property": "point defect", "of": {"defect": "Al vacancy"}, "method": {"name": "r²SCAN+rVV10 supercell at one k-point, searched from several starting structures in PBEsol, corrected for its size, and set against HSE06's band edges", "program": "VASP 6.6.1, with our DFT code for the band edges and the permittivity, and pydefect 0.10.1 for the correction", "known_error": "This sort of defect wasn't checked systematically, but donors' levels deeper than 0.1 eV were 0.4 eV from measured ones on average, and anion vacancies' 0.6 eV; formation energies were 0.5 eV off for Schottky and Frenkel pairs, nearly all in halides, and a like calculation of neutral oxygen vacancies was 0.8 eV off."}, "notes": ["Charges from +3 to −3 were calculated, in a supercell of 48 atoms whose images lie 11.0 Å apart. There, at one mean-value k-point, away from Γ, VASP relaxed 45 defect structures with PBEsol, and then, with r²SCAN+rVV10, the best at each charge that the defect held. A relaxation stops, often at its first step in the second functional, once it is predicted to gain under 4 meV more in the first or 8 meV in the second, and that gain is counted. One that runs out of steps may have up to 50 meV left. The size correction (after Kumagai and Oba) uses a static permittivity of 9.7 to 10.1 by axis.", "The remaining notes are on the crystal's structure and ground state.", "r²SCAN+rVV10 puts Cu's and Ag's filled d levels too high, so such a compound's gap is typically 0.6 to 1.1 eV too narrow, and can close."], "caution": "Some of these results are doubtful; see the notes after them.", "structure": {"cell": {"a": 13.076, "b": 5.901, "c": 5.909, "beta": 116.39}, "sites": [["Cu", "4c", 0.1195, 0, 0.8569], ["Al", "4c", 0.1204, 0.474, 0.3827], ["Te", "2a", 0, 0.7421, 0], ["Te", "4c", 0.2498, 0.7359, 0.7594], ["Se", "2b", 0, 0.236, 0.5]], "relaxed_in": "r²SCAN+rVV10", "starting_structure": "a calculated one from the Open Quantum Materials Database"}, "values": {"host_band_gap_eV": 2.05, "stable_charges": [0, -1, -2, -3], "further_charges_may_be_stable": true, "transition_levels": [{"charges": "0/-1", "above_valence_band_eV": null, "below_conduction_band_eV": null}, {"charges": "-1/-2", "above_valence_band_eV": null, "below_conduction_band_eV": null}, {"charges": "-2/-3", "above_valence_band_eV": 0.91, "below_conduction_band_eV": 1.14}], "formation_energy_with_fermi_level_at_valence_band_top_eV": {"0": null, "-1": null, "-2": 3.4, "-3": 4.3}, "formation_energy_with_fermi_level_in_mid_gap_eV": 1.24, "growth_for_these_energies": {"favours_the_defect": "most", "chemical_potentials_from_elements_at_0_K_eV": {"Al": -1.39}, "in_equilibrium_with": ["the phases into which the crystal would decompose, in its place", "solid CuAlSe₂ from the Materials Project", "solid CuAlTe₂ from the Materials Project", "solid Cu₅Te₄ from our own calculations", "solid CuAl₅Se₈ (structure by analogy)"]}, "opposite_growth": {"chemical_potentials_from_elements_at_0_K_eV": {"Al": -1.11}, "in_equilibrium_with": ["the phases into which the crystal would decompose, in its place", "elemental Cu", "solid CuAlSe₂ from the Materials Project", "solid CuAl₅Se₈ (structure by analogy)"], "adds_to_formation_energy_eV": 0.28}, "unpaired_electrons": {"0": null, "-1": null, "-2": 1, "-3": 0}}, "ground_state": {"method": "r²SCAN+rVV10", "program": "our DFT code", "energy_above_hull_meV_per_atom": 13, "magnetic_order": "none"}, "notes_on_the_results": {"notes": ["Aligned by the mean electrostatic potential, HSE06's valence-band top lies 0.53 eV below r²SCAN+rVV10's, and its conduction-band bottom 0.10 eV above r²SCAN+rVV10's, whose gap is 1.42 eV with the supercell's settings. These values leave out spin–orbit coupling, which narrows the ground state's gap by 0.10 eV. Unless it is said below, a deep level stays put while those edges move, so its depth changes by that edge's shift.", "At a charge of 0, −1 and −2 the hole has a wide orbital made of the band's own states, so that hole's energy is counted from the valence-band top, and moves with it from r²SCAN to HSE06. It isn't clear whether one of its orbitals shifts with a band edge from r²SCAN to HSE06, which leaves its donor level, its acceptor level and its level (−1/−2) unsettled.", "At a charge of −3, its nearest Se (at first 2.43 Å away) moves about 0.05 Å inwards, and its 3 nearest Te (at first 2.62 Å away) move about 0.15 Å inwards. At a charge of −2, with one unpaired electron, its nearest Se (at first 2.43 Å away) moves about 0.05 Å inwards, and its 3 nearest Te (at first 2.62 Å away) move about 0.2 Å inwards. At a charge of −1, with two unpaired electrons and 44% of the atoms' spin on three Te and three Cu, its nearest Se (at first 2.43 Å away) moves about 0.05 Å inwards, and its 3 nearest Te (at first 2.62 Å away) move about 0.2 Å inwards. At a charge of 0, with one unpaired electron and 48% of the atoms' spin on two Te, three Cu and one Se, its nearest Se (at first 2.43 Å away) moves about 0.05 Å inwards, and its 3 nearest Te (at first 2.62 Å away) move about 0.2 Å inwards.", "These energies put the crystal 13 meV per atom above its competing phases of other formulas, which is within the functional's error, so it is taken as level with them, which narrows the chemical potentials' range or fixes them.", "The following capture's numbers are only for information, and aren't settled, since a carrier has a wide orbital, which so small a cell confines. At a charge of −2 the defect can capture an electron from the conduction-band bottom, which frees 1.14 eV. The atoms then move, by 2.0 amu^½ Å in mass-weighted distance, and give 0.08 eV to phonons, so the emission peaks at 1.06 eV. Of that relaxation, 0.03 eV is the correction for the cell's size, mostly for the ions' polarisation beyond it. The motion and its forces are only those within the cell. They relax too little within the cell for the phonons' energy to be told from noise, but by a classical estimate the band is 0.15 eV wide at half its height at 300 K. As it came, that energy is 25 meV, for a Huang–Rhys factor of 3.2, which is only for information. The two states' parabolas cross 3.6 eV up, which is the classical barrier to capture without light. Any error in HSE06's gap passes into these energies.", "At a charge of −1 or above, the vacancy's holes can bond the anions around it in many ways. So further starting structures brought those anions together, or moved one towards the empty site. The most promising new structures, if any, were also relaxed in r²SCAN+rVV10, and count where it finds them clearly lower. A still lower one isn't ruled out. The spin isn't settled, since with three unpaired electrons the charge of 0 lies only about 0.01 eV higher than with one; and with no unpaired electrons the charge of −1 lies only about 0.03 eV higher than with two.", "With the Fermi level at the conduction-band bottom, Cu on Al's site and a distant vacancy of Cu together cost 1.3 eV less, so there this vacancy may turn into such a pair.", "These numbers aren't settled, and are only for information. With the Fermi level at the valence-band top, the formation energy came out at 2.76 eV at a charge of 0 and 2.90 eV at −1. Counted from the valence-band top, the runs put the level (0/−1) at 0.14 eV and the level (−1/−2) at 0.50 eV.", "With the Fermi level at the valence-band top, the formation energy is 3.39 eV at a charge of +2 and 2.92 eV at +1. By these runs those charges are never stable, and in a larger cell the defect may not keep them.", "With the Fermi level less than 0.61 eV below the conduction-band bottom its energy is below zero, so it would form until it had pushed the Fermi level back.", "The size correction reaches 2.2 eV, so the energy at a charge of −3 is less sure. Each charge's spin was chosen at a k-point that splits degenerate levels, and in PBEsol unless another came close there, so a higher one may be the true one."]}, "run_times": {"this_property": ["Our DFT code, r²SCAN single point, 2 runs (8 atoms): 12 s (48 k-points) and 21 s (200 k-points) on 4 vCPUs (AMD EPYC).", "Our DFT code, r²SCAN single point with band energies, 3 runs (8 atoms): from 11 s (48 k-points, bands at 20 k-points) to 24 s (48 k-points, bands at 106 k-points) on 4 vCPUs (AMD EPYC), summing to 57 s.", "Our DFT code, HSE06 single point with band energies (8 atoms, 75 k-points, bands at 3 k-points): 2.0 min on 16 vCPUs (AMD EPYC).", "Our DFT code, r²SCAN DFPT Γ-point phonons, permittivity and Born charges with their ground state (8 atoms, 128 k-points, further k-points of its own for the field's response): 1.7 min on 16 vCPUs (AMD EPYC).", "pydefect, finite-size charge corrections, 50 runs: 2 to 4 s each on 4 vCPUs (AMD EPYC), summing to 2.3 min.", "Its runs, timed or not, include those on the perfect crystal, and any on an element, but not those behind its hull of competing phases."]}}